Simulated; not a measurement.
{"formula": "Au4In2AlSn3", "space_group": "P3m1", "property": "optical response and colour of a metal", "method": {"name": "r²SCAN", "program": "dft", "known_error": "In our tests on 21 metals, its reflectance near 633 nm missed the measured one by 4 percentage points in the median, but by 19 to 28 in copper, TiN and AuAl₂, and in an earlier test by 38 in VN."}, "notes": ["The spectrum is that of independent particles, without local fields or spin–orbit coupling. The free electrons' damping isn't calculated, but taken as 0.1 eV. The transitions between bands are smeared by 0.1 eV, and their lifetimes, which would smooth peaks and dips, are left out.", "A reflectance is a flat surface's at normal incidence, and the colour is that of its mirror reflection in daylight. They and ε are means over polarisations. The film is free-standing and has that mean ε, and the sunlight is AM1.5G. The sphere is far smaller than the wavelength, and a value for a range is a mean over photon energy.", "r²SCAN puts the filled d bands of Au too high, so any transitions from them begin too low, in a true metal by some tenths of an eV.", "The lowest plasmon is taken as the first energy at which ε₁ rises through zero with an ε₂ under 2, or under 5 if that zero is sharp. The strongest peak of energy loss can lie far higher. Over 8 eV ε₁ often grazes zero, so the plasmon can be many eV wide, and another zero could have counted. Its energy hasn't been tested against measurement."], "values": {"unscreened_plasma_energy_of_free_electrons_eV": 5.57, "least_unscreened_plasma_energy_over_polarisations_eV": 4.19, "polarisation_of_plasmon_and_onset": "across c", "lowest_plasmon_eV": 12.51, "interband_onset_eV": null, "reflectance_percent": {"450 nm": 73, "550 nm": 76, "633 nm": 75, "650 nm": 74}, "permittivity_at_633_nm": {"ε1": -21, "ε2": 29}, "interband_ε2": {"0.5 eV": 113, "0.75 eV": 55, "1 eV": 44, "1.25 eV": 46, "1.5 eV": 40, "2 eV": 27, "3 eV": 10, "5 eV": 4.2}, "plasmonic_quality_−ε1/ε2_at_633_nm": 0.71, "colour_CIELAB": {"L*": 90, "a*": -1, "b*": 2, "C*": 2}, "sunlight_absorbed_by_an_opaque_piece_percent": 24, "daylight_through_a_10_nm_film_percent": 16, "width_of_hyperbolic_range_eV": 0.0, "absorption_of_a_small_sphere_in_water_um2_per_um3": {"400 to 700 nm": 10, "700 to 1350 nm": 2.8}, "mean_interband_ε2_from_800_to_2500_nm": 54}, "structure": {"cell": {"a": 4.467, "c": 13.203}, "sites": [["Au", "1a", 0, 0, 0], ["Au", "1a", 0, 0, 0.2193], ["Au", "1b", "1/3", "2/3", 0.4894], ["Au", "1b", "1/3", "2/3", 0.7047], ["In", "1a", 0, 0, 0.7787], ["In", "1b", "1/3", "2/3", 0.2863], ["Al", "1a", 0, 0, 0.4228], ["Sn", "1b", "1/3", "2/3", 0.9216], ["Sn", "1c", "2/3", "1/3", 0.1123], ["Sn", "1c", "2/3", "1/3", 0.5878]], "relaxed_in": "r²SCAN", "starting_structure": "a calculated one, made by putting other elements into a structure from the Materials Project or the Crystallography Open Database and relaxing it with the learned potential PET-OMat"}, "ground_state": {"method": "r²SCAN", "program": "dft", "energy_above_hull_meV_per_atom": 39, "magnetic_order": "none"}, "notes_on_the_results": {"notes": ["The free electrons' plasma energy is 5.57 eV (6.1 across c and 4.2 along c). The plasmon is given for light polarised across c, where the crystal conducts best. With the transitions between bands, the lowest plasmon lies at 12.51 eV, where that polarisation's ε₁ rises through zero and ε₂, with the free electrons' part, is 1.0.", "For light polarised across c, the ε₂ of the transitions between bands is already over 1 at 0.3 eV, the lowest energy that is looked at, so no onset is given. A clear window, in which it stays under 1 just above the plasmon, is looked for only where the plasmon lies under 5 eV.", "At 633 nm, depending on the polarisation, it reflects 76% across c and 72% along c, a contrast of 5 points by the unrounded values.", "The absorption of a small sphere of it in water has no strong, clear peak between 0.5 and 5 eV, but rises to 125 μm² per μm³ by 5 eV. The sphere's plasmon needs ε₁ near −3.5 and a small ε₂.", "From 1.07 eV to 1.23 eV, ε₁ is negative for one polarisation and positive for another. But to count as hyperbolic it has to be larger in size than ε₂ in both, and no such range is 0.05 eV wide. Within that stretch it comes nearest at 1.16 eV, where ε is −27 + 42i across c and 1.7 + 54i along c."]}, "run_times": {"this_property": ["r²SCAN single point with independent-particle optics (10 atoms, 400 k-points, 140 bands, k·p interpolation between the k-points): 2.5 min on 4 vCPUs (AMD EPYC)."]}}